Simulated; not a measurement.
{"material": "WS₂ on MoS₂, antiparallel", "series": ["One layer on MoS₂, antiparallel, on a common lattice: the upper layer changes", "WS₂ on one layer, antiparallel, on a common lattice: the lower layer changes"], "method": "Plane-wave PAW DFT in VASP, with static nuclei and a dipole correction, for a free-standing stack. It's relaxed in r²SCAN+rVV10 at 380 eV and 12×12 k-points, and again in each of rev-vdW-DF2, optB86b-vdW and LDA, on that method's own lattice. The layers are strained to one lattice, at which their tensions cancel, so there is no moiré. HSE06-D3(BJ) gives single points on the r²SCAN+rVV10 structures, at 350 eV and 9×9 k-points. The RPA is a single point on PBEsol's orbitals at the r²SCAN+rVV10 structures, at 350 eV and 6×6 k-points in a cell 21 Å high, extrapolated from a response of up to 150 eV, without its long-wave term. Levels are generalised Kohn–Sham ones, on the mesh and the lines of symmetry, or for HSE06 on its mesh and at the main method's edges and valleys. Spin–orbit coupling is left out unless it's named, and starts with spin were tried in r²SCAN+rVV10. Each layer's type of structure is assumed, and it may never have been made in that form. The whole upper layer is shifted along the cell's long diagonal, and at each shift only its mean place in the plane is held. Each stacking keeps its symmetry, which in the hollows is threefold. Barriers and stresses are read from a Fourier series through those energies and slopes. Real bilayers switch by moving their walls, so the barrier gives no coercive field. The FFT grids are set by hand, so that compared runs share them, and VASP warns wherever one is under its accurate size.", "definitions": "In the eclipsed stacking the facing anions lie over each other, and the hollow ones are a third and two thirds of the cell's long diagonal from it. A stacking's letters are its planes' sites from the bottom, with capitals for the anions and a space between layers. Two layers are parallel if the sites run the same way from the first plane of each to its second. The binding energy is against the layers alone on the same lattice, per area of one interface, and a spacing is between the facing planes of atoms. The potential's step is the electrostatic potential in the vacuum above less that below, and so is positive where the dipole points up. An electron's vacuum level is that much higher below than above. The polarisation is the dipole per area, which is ε₀ times the step. The moved electrons are those that cross the middle of a gap as the layers are put together.", "known_errors": ["Against measurements, r²SCAN+rVV10's mean absolute error, as a share of their mean, is 16% for the steps of BN's and four dichalcogenides' parallel stacks of 2 to 6 layers (chiefly Wang et al., arXiv:2108.07659, and Cao et al., arXiv:2407.20303; 14 values, mostly too low; 18% in changes between like cases, with 13 of 16 the right way; mark met); 2.8% for a BN bilayer's steps up to 1.7 GPa (arXiv:2609.30491; 5 values, mostly too high; 13% in changes between like cases, with 10 of 10 the right way; mark met); 6% for the splittings at K between the layers of WSe₂ (2 values; 36% in changes between like cases, with 1 of 1 the right way; mark met); 7% for bilayers' shear modes (10 values, mostly too low; 29% in changes between like cases, with 4 of 4 the right way; mark met); 6% for their breathing modes (7 values, mostly too low; 48% in changes between like cases, with 5 of 5 the right way; mark met); 51% for a shear wall's width in WS₂ (Weston et al., arXiv:1911.12664, who don't define it; 1 value, too high; mark missed); 0.3% for hexagonal layers' lattice constants, against their bulk crystals' (11 values, mostly too high; 2.2% in changes between like cases, with 53 of 53 the right way; mark met); 1.6% for the distances between layers' middles, against their bulk crystals' (13 values, mostly too high; 3.4% in changes between like cases, with 67 of 67 the right way; mark met). The marks are our own, and were set beforehand.", "Barriers and binding energies weren't checked against measurements. In an early sample of these bilayers, the bridge's energy differs from the RPA's by 6% (40 cases, and 30% at worst) in r²SCAN+rVV10, and by 77% (40 cases, mostly above, and 124% at worst) in HSE06-D3(BJ). Neither the RPA nor HSE06-D3(BJ) has its own spacings, on which that energy depends steeply.", "The LDA has no long-range dispersion. Its binding energies in an early sample of bilayers differ from r²SCAN+rVV10's by 34% (144 cases, mostly below, and 50% at worst).", "In an early sample, Quantum ESPRESSO differs from VASP by 7% (47 cases, mostly below, and at worst −9.9 against +1.9 mV) in the step, and 11% (56 cases, mostly below, and 18% at worst) in the bridge's energy. Each such percentage is the sum of the differences' sizes over the sum of the values'. A later case can differ by more than the sample's worst.", "A Janus layer's own step differs between the codes through Quantum ESPRESSO's potentials, which were made for PBE. In one MoSSe layer its step is 11% under VASP's with PseudoDojo's and 5% over with SG15's, while harder potentials move VASP's by under 2%.", "Band edges and gaps weren't checked against measurements. These methods' gaps, HSE06's included, are usually under a free layer's quasiparticle gap."], "layers_from_the_bottom": [{"layer": "MoS₂", "structure": "trigonal prismatic (H)", "r²SCAN+rVV10": {"own_lattice_constant_A": 3.171, "strain_percent": 0.03, "size_of_its_own_step_V": 0.0}}, {"layer": "WS₂", "structure": "trigonal prismatic (H)", "r²SCAN+rVV10": {"own_lattice_constant_A": 3.173, "strain_percent": -0.03, "size_of_its_own_step_V": 0.0}}], "symmetry": "The two hollow stackings aren't related by symmetry, so they can differ in energy, and their dipoles needn't be opposite.", "lattice_constant_A": {"r²SCAN+rVV10": 3.172, "rev-vdW-DF2": 3.167, "optB86b-vdW": 3.165, "LDA": 3.126}, "binding_energy_in_the_lower_hollow_meV_per_A2": {"r²SCAN+rVV10": 21.84, "LDA": 12.91}, "stackings": {"first hollow": {"sites": "AbA BaB", "spacing_A": {"r²SCAN+rVV10": 3.13, "rev-vdW-DF2": 3.053, "optB86b-vdW": 3.066, "LDA": 2.934}, "potential's_step_mV": {"r²SCAN+rVV10": 30.9, "rev-vdW-DF2": 34.9, "optB86b-vdW": 34.2, "LDA": 40.7, "HSE06-D3(BJ)": 23.5}, "upward_force_left_on_the_upper_layer_eV_per_A_per_cell": {"HSE06-D3(BJ)": -0.129}, "electrons_moved_up_1e12_per_cm2": {"r²SCAN+rVV10": [-0.92]}, "shear_mode_of_rigid_layers_per_cm": {"r²SCAN+rVV10": 19.3, "rev-vdW-DF2": 20.1, "optB86b-vdW": 19.8, "LDA": 22.8}, "breathing_mode_of_rigid_layers_per_cm": {"r²SCAN+rVV10": 34.2, "rev-vdW-DF2": 35.1, "optB86b-vdW": 34.5, "LDA": 36.3}, "gap_eV": {"r²SCAN+rVV10": 1.247, "rev-vdW-DF2": 1.237, "rev-vdW-DF2 with spin–orbit coupling": 1.225, "optB86b-vdW": 1.259, "LDA": 1.217, "HSE06": 1.634}, "valence_and_conduction_edges_against_the_vacuum_above_eV": {"r²SCAN+rVV10": [-5.604, -4.357], "rev-vdW-DF2": [-5.628, -4.39], "rev-vdW-DF2 with spin–orbit coupling": [-5.621, -4.396], "optB86b-vdW": [-5.595, -4.336], "LDA": [-5.558, -4.341], "HSE06": [-5.832, -4.198]}, "their_places": {"r²SCAN+rVV10": ["Γ, with 40% and 60% on the layers from the bottom", "K, with 100% and 0% on the layers from the bottom"], "rev-vdW-DF2 with spin–orbit coupling": ["Γ, with 42% and 58% on the layers from the bottom", "K, with 100% and 0% on the layers from the bottom"], "HSE06": ["Γ, with 37% and 63% on the layers from the bottom", "K, with 100% and 0% on the layers from the bottom"]}}, "second hollow": {"sites": "AbA CbC", "energy_over_the_first_hollow_meV_per_cell": {"r²SCAN+rVV10": 16.26, "optB86b-vdW": 16.67, "LDA": 27.56, "HSE06-D3(BJ)": 20.87, "RPA@PBEsol": 15.05}, "spacing_A": {"r²SCAN+rVV10": 3.194, "rev-vdW-DF2": 3.113, "optB86b-vdW": 3.133, "LDA": 3.039}, "potential's_step_mV": {"r²SCAN+rVV10": 29.5, "rev-vdW-DF2": 34.0, "optB86b-vdW": 33.3, "LDA": 38.0, "HSE06-D3(BJ)": 21.7}, "upward_force_left_on_the_upper_layer_eV_per_A_per_cell": {"HSE06-D3(BJ)": -0.12}, "electrons_moved_up_1e12_per_cm2": {"r²SCAN+rVV10": [-0.86]}, "shear_mode_of_rigid_layers_per_cm": {"r²SCAN+rVV10": 14.6, "rev-vdW-DF2": 15.2, "optB86b-vdW": 14.8, "LDA": 14.7}, "breathing_mode_of_rigid_layers_per_cm": {"r²SCAN+rVV10": 30.4, "rev-vdW-DF2": 31.0, "optB86b-vdW": 30.6, "LDA": 28.2}, "gap_eV": {"r²SCAN+rVV10": 1.261, "rev-vdW-DF2": 1.249, "rev-vdW-DF2 with spin–orbit coupling": 1.237, "optB86b-vdW": 1.275, "LDA": 1.32, "HSE06": 1.65}, "valence_and_conduction_edges_against_the_vacuum_above_eV": {"r²SCAN+rVV10": [-5.623, -4.362], "rev-vdW-DF2": [-5.645, -4.395], "rev-vdW-DF2 with spin–orbit coupling": [-5.638, -4.401], "optB86b-vdW": [-5.616, -4.341], "LDA": [-5.612, -4.292], "HSE06": [-5.853, -4.203]}, "their_places": {"r²SCAN+rVV10": ["Γ, with 39% and 61% on the layers from the bottom", "K, with 100% and 0% on the layers from the bottom"], "rev-vdW-DF2 with spin–orbit coupling": ["Γ, with 41% and 59% on the layers from the bottom", "K, with 100% and 0% on the layers from the bottom"], "HSE06": ["Γ, with 37% and 63% on the layers from the bottom", "K, with 100% and 0% on the layers from the bottom"]}}, "bridge": {"sites": "midway between the hollows", "energy_over_the_first_hollow_meV_per_cell": {"r²SCAN+rVV10": 19.93, "LDA": 27.47, "HSE06-D3(BJ)": 31.3, "RPA@PBEsol": 18.32}, "spacing_A": {"r²SCAN+rVV10": 3.252, "LDA": 3.1}, "potential's_step_mV": {"r²SCAN+rVV10": 27.1, "LDA": 33.9, "HSE06-D3(BJ)": 19.7}, "upward_force_left_on_the_upper_layer_eV_per_A_per_cell": {"HSE06-D3(BJ)": -0.118}}, "eclipsed": {"sites": "AbA AcA", "energy_over_the_first_hollow_meV_per_cell": {"r²SCAN+rVV10": 67.36, "optB86b-vdW": 66.13, "LDA": 66.85, "HSE06-D3(BJ)": 114.91}, "spacing_A": {"r²SCAN+rVV10": 3.691, "rev-vdW-DF2": 3.606, "optB86b-vdW": 3.613, "LDA": 3.618}, "potential's_step_mV": {"r²SCAN+rVV10": 13.7, "rev-vdW-DF2": 16.4, "optB86b-vdW": 16.1, "LDA": 15.7, "HSE06-D3(BJ)": 8.6}, "upward_force_left_on_the_upper_layer_eV_per_A_per_cell": {"HSE06-D3(BJ)": -0.1}}}, "sliding_between_the_hollows": {"change_in_the_step_from_the_first_to_the_second_mV": {"r²SCAN+rVV10": -1.4, "rev-vdW-DF2": -0.9, "optB86b-vdW": -0.9, "LDA": -2.7, "HSE06-D3(BJ)": -1.8}, "half_the_change_in_polarisation_pC_per_m": {"r²SCAN+rVV10": 0.006, "rev-vdW-DF2": 0.004, "optB86b-vdW": 0.004, "LDA": 0.012, "HSE06-D3(BJ)": 0.008}, "methods_agree_on_that_change's_sign": "too small to tell in some", "methods_agree_on_the_lower_hollow": "yes", "barrier_from_the_lower_hollow_meV_per_cell": {"r²SCAN+rVV10": 21.38, "LDA": 31.06}, "barrier_from_the_lower_hollow_meV_per_A2": {"r²SCAN+rVV10": 2.453, "LDA": 3.671}, "barrier_from_the_higher_hollow_meV_per_cell": {"r²SCAN+rVV10": 5.11, "LDA": 3.5}, "largest_shear_stress_out_of_the_lower_hollow_MPa": {"r²SCAN+rVV10": 553.0, "optB86b-vdW": 570.0, "LDA": 783.0}}, "r²SCAN+rVV10_along_the_long_diagonal": {"shift_from_the_eclipsed_stacking_A": [0.0, 0.916, 1.832, 2.289, 2.747, 3.205, 3.663, 4.579], "energy_meV_per_cell": [67.36, 42.78, 0.0, 9.34, 19.93, 20.26, 16.26, 46.09], "spacing_A": [3.691, 3.451, 3.13, 3.188, 3.252, 3.238, 3.194, 3.471], "potential's_step_mV": [13.7, 20.1, 30.9, 29.3, 27.1, 28.1, 29.5, 19.7]}, "second_code": {"method": "rev-vdW-DF2 in Quantum ESPRESSO, with PseudoDojo's norm-conserving potentials at 90 Ry, on VASP's structures", "bridge's_energy_over_the_first_hollow_meV_per_cell": {"Quantum ESPRESSO": 21.06}, "first_hollow's_step_mV": {"VASP": 34.9, "Quantum ESPRESSO": 35.1}}, "r²SCAN+rVV10_structure_in_the_first_hollow": {"cell_A": [[2.7473, -1.5861, 0.0], [2.7473, 1.5861, 0.0], [0.0, 0.0, 24.0]], "fractional_positions": {"S": "0.0000 0.0000 0.3046; 0.0000 0.0000 0.4345; 0.3333 0.3333 0.5649; 0.3333 0.3333 0.6954", "Mo": "0.3333 0.3333 0.3696", "W": "0.0000 0.0000 0.6302"}}, "run_times": ["rev-vdW-DF2 single point in Quantum ESPRESSO, 3 runs (6 atoms): 263 to 403 s each on 16 vCPUs (AMD EPYC, Intel Xeon)."]}